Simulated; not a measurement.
{"formula": "CaLa5Y4", "space_group": "P4/mmm", "property": "relaxed structure and formation energy", "method": {"name": "r²SCAN", "program": "dft", "known_error": "On alloys and other crystals with few anions or none in our tests, it missed measured formation enthalpies by 0.05 eV per atom and volumes by 1.5% on average. Its competing phases and elements may have used any of our builds. Put on one zero, their energies agreed within 0.13 meV per atom in nine of ten, but about one magnetic run in fifty ended in another state."}, "notes": ["A learned potential took the relaxation's first steps, and DFT finished it. No distortion of lower symmetry was looked for, except any that an order of spins or orbitals brings, so the crystal may be unstable against one.", "The hull is built from a list of measured and predicted phases of these elements, in the same method. Most of those were relaxed by a learned potential and then loosely by DFT, which in a few left the potential's cell as it was.", "In our tests the cohesive energies of 22 transition metals missed by 0.4 eV per atom on average, and a compound carries its elements' errors in proportion.", "The states at the Fermi level are averaged over about 0.1 eV.", "A label such as La1 counts that element's sites, in the structure's order.", "The formation energy is relative to fcc Ca, double hcp La and hcp Y (ferromagnetic in r²SCAN, unlike the real metal; the moments lower that metal by about 40 meV per Y atom).", "Our list of phases has no other structure of this formula, so none was compared.", "r²SCAN can give a metal moments that are too large, or that the real one lacks, and can choose the wrong order."], "caution": "Some of these results are doubtful; see the notes after them.", "values": {"formation_energy_eV_per_atom": 0.022, "energy_above_hull_meV_per_atom": 22, "cohesive_energy_eV_per_atom": 3.8, "band_gap_eV": 0.0, "states_at_fermi_level_per_eV_per_atom": 0.93, "unenhanced_sommerfeld_coefficient_mJ_per_K2_per_mol_of_atoms": 2.19, "density_g_per_cm3": 4.88, "volume_Å3_per_atom": 37.09, "magnetic_order": "ferrimagnetic", "kind_of_order_is_decided_in_this_method": true, "dimensions_of_bonding": 3, "is_polar": false, "nearest_neighbours_Å": {"La–Y": 3.66, "Ca–Ca": 3.77}, "neighbours": {"Ca": "4 Ca at 3.77 Å and 8 La at 3.93 Å [cuboctahedron]", "La1": "8 Y at 3.69 Å and 4 La at 3.77 Å [cuboctahedron]", "La2": "4 Y at 3.66 Å, 4 La at 3.77 Å and 4 Ca at 3.93 Å [cuboctahedron]", "La3": "8 Y at 3.69 Å and 4 La at 3.77 Å [cuboctahedron]", "Y1": "8 La (4 at 3.66 and 4 at 3.69 Å) and 4 Y at 3.77 Å [cuboctahedron]", "Y2": "8 La at 3.69 Å and 4 Y at 3.77 Å [cuboctahedron]"}, "lowest_mixture_of_other_formulas": [{"formula": "La", "share_of_atoms": 0.5}, {"formula": "Y", "share_of_atoms": 0.4}, {"formula": "Ca", "share_of_atoms": 0.1}], "energy_above_that_mixture_meV_per_atom": 22}, "structure": {"cell": {"a": 3.773, "c": 26.046}, "sites": [["Ca", "1a", 0, 0, 0], ["La", "1d", 0.5, 0.5, 0.5], ["La", "2h", 0.5, 0.5, 0.1106], ["La", "2h", 0.5, 0.5, 0.3046], ["Y", "2g", 0, 0, 0.2066], ["Y", "2g", 0, 0, 0.4024]], "relaxed_in": "r²SCAN", "before_relaxation": {"source": "a calculated one from the Alexandria database", "space_group": "P4/mmm", "cell": {"a": 3.717, "c": 25.917}, "sites": [["Ca", "1a", 0, 0, 0], ["La", "1d", 0.5, 0.5, 0.5], ["La", "2h", 0.5, 0.5, 0.1098], ["La", "2h", 0.5, 0.5, 0.3051], ["Y", "2g", 0, 0, 0.2061], ["Y", "2g", 0, 0, 0.4023]]}}, "notes_on_the_results": {"notes": ["In its magnetic order, a distortion shifts atoms by up to 0.03 Å, which is averaged out in the structure that is given."]}, "run_times": {"relaxation_and_ground_state": ["The learned potential PET-MAD, first guess at the structure, which DFT may not use (10 atoms): 18 s on 4 vCPUs (AMD EPYC).", "r²SCAN single point, 14 runs (10 atoms): from 8 s (98 k-points, light settings) to 3.2 min (98 k-points, spin-polarised, light settings) on 4 vCPUs (AMD EPYC), summing to 13 min.", "r²SCAN single point, 11 runs (20 atoms, spin-polarised, light settings): from 32 s (81 k-points) to 5.9 min (64 k-points) on 16 vCPUs (AMD EPYC), summing to 22 min.", "r²SCAN relaxation, 7 runs (spin-polarised): from 28 s (10 atoms, 242 k-points, 3 steps) to 5.2 min (20 atoms, 128 k-points, 2 steps) on 16 vCPUs (AMD EPYC), summing to 16 min.", "r²SCAN single point, 2 runs (20 atoms, 50 k-points, spin-polarised, light settings): 53 to 70 s each on 16 vCPUs (AMD EPYC).", "r²SCAN single point with band energies (20 atoms, 128 k-points, bands at 82 k-points, spin-polarised): 6.4 min on 16 vCPUs (AMD EPYC).", "Together these used 13 vCPU-hours."]}}